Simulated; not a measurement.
{"formula": "Mg2TiTa2O8", "space_group": "C2/c", "property": "Bader charges", "method": {"name": "r²SCAN+U (U = 1.4 eV on Ti), with Bader's analysis of the density", "program": "our DFT code", "known_error": "In our tests on over 100 crystals, our DFT code's and VASP's mean charges of an element differed by 0.01 e in the median, and by about 0.3 e at most, in perchlorates, where our DFT code's match a calculation with all the electrons."}, "notes": ["Sites are numbered by element in the order of the structure's list, and are given only where an element's atoms differ by 0.05 e or more.", "A Bader charge is not an oxidation state: in a salt it's usually smaller, and in an alloy it also counts how the atoms share the space.", "Our own script averages the atoms' charges, and gives any maximum of the density on a bond between two like atoms of a non-metal or metalloid to those atoms.", "The values leave out spin–orbit coupling.", "The remaining notes are on the crystal's structure and ground state.", "In our tests on oxides, the gap in r²SCAN with a U missed measured ones by 0.5 eV on average, and was about as often too wide as too narrow.", "r²SCAN+U can choose the wrong magnetic order, or give one to a crystal that really has none."], "values": {"mean_charges_e": {"Mg": 1.76, "Ti": 1.7, "Ta": 2.96, "O": -1.39}, "charges_of_unlike_sites_e": {"O1": -1.27, "O2": -1.31, "O3": -1.49, "O4": -1.5}, "mean_basin_volumes_Å3": {"Mg": 4.7, "Ti": 10.2, "Ta": 9.4, "O": 13.8}}, "structure": {"cell": {"a": 19.231, "b": 5.983, "c": 5.167, "beta": 90.61}, "sites": [["Mg", "8f", 0.2284, 0.1413, 0.253], ["Ti", "4e", 0, 0.1453, 0.25], ["Ta", "8f", 0.1182, 0.3348, 0.7513], ["O", "8f", 0.061, 0.129, 0.9006], ["O", "8f", 0.0737, 0.3925, 0.4155], ["O", "8f", 0.1878, 0.396, 0.0425], ["O", "8f", 0.192, 0.1458, 0.615]], "relaxed_in": "r²SCAN+U (U = 1.4 eV on Ti)", "starting_structure": "a calculated one from the Alexandria database"}, "ground_state": {"method": "r²SCAN+U", "program": "our DFT code", "energy_above_hull_meV_per_atom": 56, "magnetic_order": "antiferromagnetic"}, "run_times": {"this_property": ["Our DFT code, r²SCAN+U single point with Bader charges (26 atoms, 128 k-points, spin-polarised): 93 s on 16 vCPUs (AMD EPYC)."]}}